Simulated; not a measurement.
{"formula": "BaSrSn2Se4", "space_group": "P2/m", "property": "point defect", "of": {"defect": "Sn vacancy", "site": ["Sn", "1f", 0, 0.5, 0.5]}, "method": {"name": "HSE06 supercell at one k-point, with the atoms held where r²SCAN+rVV10 left them after a search in PBEsol, and corrected for its size", "program": "VASP 6.6.1, with our DFT code for the band gap and the permittivities, and pydefect 0.10.1 for the correction", "known_error": "This sort of defect wasn't checked systematically, but donors' levels deeper than 0.1 eV were 0.3 eV from measured ones on average, and anion vacancies' 0.5 eV; it binds localised holes less deeply than our study in r²SCAN, by up to 2 eV in the widest gaps."}, "notes": ["At a charge of 0 or above, the vacancy's holes can bond the anions around it in many ways. So further starting structures brought those anions together, or moved one towards the empty site. The most promising new structures, if any, were also relaxed in r²SCAN+rVV10, and count where it finds them clearly lower. A still lower one isn't ruled out.", "The remaining notes are on the crystal's structure and ground state.", "The gap in r²SCAN+rVV10 is typically 20 to 30% too narrow, by our tests."], "caution": "Some of these results are doubtful; see the notes after them.", "structure": {"cell": {"a": 7.642, "b": 4.406, "c": 7.652, "beta": 109.38}, "sites": [["Ba", "1a", 0, 0, 0], ["Sr", "1e", 0.5, 0.5, 0], ["Sn", "1f", 0, 0.5, 0.5], ["Sn", "1g", 0.5, 0, 0.5], ["Se", "2m", 0.2537, 0, 0.74], ["Se", "2n", 0.2622, 0.5, 0.2644]], "relaxed_in": "r²SCAN+rVV10", "starting_structure": "a calculated one from the Alexandria database"}, "values": {"host_band_gap_eV": 1.55, "stable_charges": null, "transition_levels": [{"charges": "0/-2", "above_valence_band_eV": null, "below_conduction_band_eV": null}]}, "ground_state": {"method": "r²SCAN+rVV10", "program": "our DFT code", "energy_above_hull_meV_per_atom": 104, "magnetic_order": "none"}, "notes_on_the_results": {"notes": ["By its imaginary polar vibration the perfect crystal would distort at 0 K, and these numbers are for the undistorted form.", "Charges from +2 to −2 were calculated, in a supercell of 48 atoms whose images lie 11.7 Å apart. There, at one mean-value k-point, away from Γ, VASP relaxed 28 defect structures with PBEsol, and then, with r²SCAN+rVV10, the best at each charge that the defect held. A relaxation stops, often at its first step in the second functional, once it is predicted to gain under 4 meV more in the first or 8 meV in the second, and that gain is counted. One that runs out of steps may have up to 50 meV left. The size correction (after Kumagai and Oba) uses a static permittivity taken as 23 to 127 by axis. In our DFT code's perturbation theory with r²SCAN a polar vibration is imaginary, at 32i cm⁻¹, so the crystal has no static permittivity of its own, and that vibration is taken as real and very soft. Of two sites it is on the one that is lowest at a charge of −2, by 0.45 eV in PBEsol. Its other charges were started only there, and on another site its levels may differ.", "VASP then ran HSE06 on six of the defect's structures and on the perfect cell, with the atoms held. Those are the states that were stable in r²SCAN or might become so, and the hybrid hasn't tested any other charge. The valence-band top is the perfect cell's highest level, moved by r²SCAN's step from its k-point to the true top, and the gap of 1.6 eV is HSE06's by our DFT code. These values leave out spin–orbit coupling, which narrows the ground state's gap by 0.05 eV.", "A carrier that is widely spread in r²SCAN isn't shown to be localised in the hybrid. In so small a cell its exchange with itself and the size correction then make its level too deep, so that isn't settled. In our tests such acceptors came out 0.15 to 0.35 eV deeper than measured.", "As the Fermi level rises through the gap, the defect's charge seems to go from 0 to −2. (0/−2) isn't settled, and came out 0.05 eV above the valence-band top and 1.51 eV below the conduction-band bottom. It takes more than one electron at once, but there the charge −1 lies 0.04 eV higher, so near that a negative U isn't shown. No positive state was found to be stable in the gap (though the crossing (+2/0) lies only 0.08 eV inside the valence band).", "Counting from the valence-band top, the study from r²SCAN+rVV10's energies, in the same gap, has (0/−1) not settled; (−1/−2) at 0.12 eV. That study's energy at a charge of −1 isn't plain r²SCAN's, whose self-interaction tends to spread a carrier. The trapped hole's energy is taken from its orbital, as calculated in the same structure without that carrier.", "At a charge of −2, its 6 nearest Se (at first 3.10 Å away) move about 0.05 Å outwards. At a charge of 0, its 6 nearest Se (at first 3.10 Å away) move about 0.05 Å outwards."]}, "run_times": {"this_property": ["Our DFT code, r²SCAN single point, 2 runs (8 atoms): 10 s (36 k-points) and 14 s (144 k-points) on 4 vCPUs (AMD EPYC).", "Our DFT code, r²SCAN single point with band energies, 3 runs (8 atoms): from 12 s (80 k-points, bands at 4 k-points) to 16 s (36 k-points, bands at 110 k-points) on 4 vCPUs (AMD EPYC), summing to 43 s.", "Our DFT code, HSE06 single point with band energies (8 atoms, 54 k-points, bands at 6 k-points): 2.2 min on 16 vCPUs (AMD EPYC).", "Our DFT code, r²SCAN DFPT Γ-point phonons, permittivity and Born charges with their ground state (8 atoms, 96 k-points, further k-points of its own for the field's response): 72 s on 16 vCPUs (AMD EPYC).", "Our DFT code, r²SCAN DFPT Γ-point phonons with their ground state (8 atoms, 384 k-points): 72 s on 16 vCPUs (AMD EPYC).", "pydefect, finite-size charge corrections, 34 runs: 2 to 5 s each on 4 vCPUs, summing to 82 s.", "Its runs, timed or not, include those on the perfect crystal, and the semilocal search for the defect's structures."]}}